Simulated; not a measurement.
{"formula": "C2H6BaN8O4", "space_group": "C2/c", "property": "vacancy", "of": {"defect": "O vacancy", "site": ["O", "8f", 0.0101, 0.2451, 0.5673], "charge": 0}, "method": {"name": "r²SCAN+rVV10 supercell, relaxed in a fixed cell", "program": "dft", "known_error": "In 25 pure metals the vacancy's energy was 0.3 eV from the measured one on average and up to 1.1 eV off, and O's in twelve oxides 0.8 eV and up to 1.9; no alloy or metallic compound was checked, and of magnetic compounds only two oxides, whose O vacancies were 0.3 and 0.9 eV too high."}, "notes": ["It is in a supercell of 126 atoms that repeats every 10.6 Å.", "In the compound the chemical potential of O is at most its element's, and wherever it is lower, the vacancy costs less by as much.", "Only the neutral defect was calculated, though in a crystal with a gap a charged one may cost less.", "An element's sites are numbered in the order in which the structure lists them.", "The remaining notes are on the crystal's structure and ground state.", "The gap in r²SCAN+rVV10 is typically 20 to 30% too narrow, by our tests."], "values": {"formation_energy_with_its_atom_put_in_its_element_eV": 3.58, "the_same_with_no_atom_moved_eV": 6.56, "element_as": "O₂ molecules", "change_of_net_moment_muB": 0.0}, "structure": {"cell": {"a": 15.451, "b": 6.156, "c": 9.143, "beta": 107.06}, "sites": [["Ba", "4e", 0, 0.1416, 0.25], ["C", "8f", 0.1931, 0.4619, 0.8533], ["O", "8f", 0.0101, 0.2451, 0.5673], ["O", "8f", 0.1077, 0.4836, 0.8116], ["N", "8f", 0.1644, 0.0228, 0.0072], ["N", "8f", 0.1678, 0.0971, 0.1413], ["N", "8f", 0.2461, 0.387, 0.7707], ["N", "8f", 0.25, 0.4878, 0.4921], ["H", "8f", 0.044, 0.3188, 0.9234], ["H", "8f", 0.0578, 0.3279, 0.6411], ["H", "8f", 0.2377, 0.4333, 0.5944]], "relaxed_in": "r²SCAN+rVV10", "starting_structure": "a measured one from the Crystallography Open Database"}, "ground_state": {"method": "r²SCAN+rVV10", "program": "dft", "energy_above_hull_meV_per_atom": 204, "magnetic_order": "none"}, "notes_on_the_results": {"notes": ["Of the sites that DFT relaxed, the cheapest is O1.", "Relaxing moves the nearest atoms: 2 H by 0.55 Å inwards. The distances that shorten by 0.4 Å or more, to under 3.6 Å, are 1 H–H from 1.51 to 0.75 Å, 1 Ba–H from 3.61 to 3.07 Å, 1 H–N from 3.80 to 3.27 Å, 1 H–N from 3.94 to 3.28 Å, 1 H–N from 4.05 to 3.34 Å, 1 H–O from 3.80 to 3.27 Å and 3 more, which may include new bonds.", "The crystal's gap in r²SCAN+rVV10 is 4.07 eV, and the vacancy leaves no level deep in it, and no free electrons or holes. Its filled levels lie in the valence band or near it, so any electrons that it frees lie that low, which doesn't rule out a deep donor.", "A learned potential (PET-OMat) gave DFT its first guesses, and found no other low minimum by pushing the atoms around this vacancy. From the undistorted crystal, DFT reached the same energy. Also relaxed: O2, 0.28 eV higher (its largest move is C's 0.29 Å)."]}, "run_times": {"this_property": ["The learned potential PET-OMat, relaxations of a supercell with a vacancy (125 atoms, 2 defect positions): 5.6 min on 16 vCPUs (AMD EPYC).", "r²SCAN+rVV10 relaxation in a fixed cell, 4 runs (6 k-points): from 29 s (126 atoms, 6 steps) to 49 s (125 atoms, 8 steps) on 16 vCPUs (AMD EPYC), summing to 2.7 min.", "r²SCAN+rVV10 single point, 10 runs: from 11 s (42 atoms, 54 k-points) to 42 s (125 atoms, 6 k-points, spin-polarised) on 16 vCPUs (AMD EPYC), summing to 4.8 min.", "r²SCAN+rVV10 single point (42 atoms, 18 k-points): 21 s on 4 vCPUs (AMD EPYC).", "Together these used 3.5 vCPU-hours.", "Its runs, timed or not, include those on the perfect crystal, but not any shared ones behind its element's energy."]}}